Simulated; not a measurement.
{"formula": "CaLaZnSi3", "space_group": "Fmmm", "property": "optical response and colour of a metal", "method": {"name": "r²SCAN", "program": "dft", "known_error": "In our tests on 21 metals, its reflectance near 633 nm missed the measured one by 4 percentage points in the median, but by 19 to 28 in copper, TiN and AuAl₂, and in an earlier test by 38 in VN."}, "notes": ["The spectrum is that of independent particles, without local fields or spin–orbit coupling. The free electrons' damping isn't calculated, but taken as 0.1 eV. The transitions between bands are smeared by 0.1 eV, and their lifetimes, which would smooth peaks and dips, are left out.", "A reflectance is a flat surface's at normal incidence, and the colour is that of its mirror reflection in daylight. They and ε are means over polarisations. The film is free-standing and has that mean ε, and the sunlight is AM1.5G. The sphere is far smaller than the wavelength, and a value for a range is a mean over photon energy. The dip is the lowest clear local minimum from 390 to 750 nm, and its place is only rough.", "r²SCAN misplaces the f levels of La, so the transitions from or to them are unreliable.", "The lowest plasmon is taken as the first energy at which ε₁ rises through zero with an ε₂ under 2, or under 5 if that zero is sharp. The strongest peak of energy loss can lie far higher. Over 8 eV ε₁ often grazes zero, so the plasmon can be many eV wide, and another zero could have counted. Its energy hasn't been tested against measurement."], "structure": {"cell": {"a": 8.133, "b": 8.844, "c": 14.219}, "sites": [["Ca", "8f", 0.25, 0.25, 0.25], ["La", "8h", 0, 0.2439, 0], ["Zn", "8i", 0, 0, 0.3311], ["Si", "8i", 0, 0, 0.1658], ["Si", "16n", 0.2478, 0, 0.4169]], "relaxed_in": "r²SCAN", "starting_structure": "a guess, made by putting other elements into another crystal's structure, and relaxing or resizing it with learned potentials"}, "values": {"unscreened_plasma_energy_of_free_electrons_eV": 2.77, "least_unscreened_plasma_energy_over_polarisations_eV": 2.51, "polarisation_of_plasmon_and_onset": "along c", "lowest_plasmon_eV": 14.07, "interband_onset_eV": null, "reflectance_percent": {"450 nm": 45, "550 nm": 38, "633 nm": 38, "650 nm": 39}, "permittivity_at_633_nm": {"ε1": 3.5, "ε2": 9.2}, "dip_in_reflectance": {"wavelength_nm": 580, "reflectance_percent": 37}, "interband_ε2": {"0.5 eV": 60, "0.75 eV": 37, "1 eV": 28, "1.25 eV": 25, "1.5 eV": 17, "2 eV": 9.1, "3 eV": 14, "5 eV": 7.8}, "colour_CIELAB": {"L*": 68, "a*": 1, "b*": -6, "C*": 6}, "sunlight_absorbed_by_an_opaque_piece_percent": 50, "daylight_through_a_10_nm_film_percent": 37, "width_of_hyperbolic_range_eV": 0.0, "absorption_of_a_small_sphere_in_water_um2_per_um3": {"400 to 700 nm": 14, "700 to 1350 nm": 7.7}, "mean_interband_ε2_from_800_to_2500_nm": 31}, "ground_state": {"method": "r²SCAN", "program": "dft", "energy_above_hull_meV_per_atom": 4, "magnetic_order": "none"}, "notes_on_the_results": {"notes": ["The free electrons' plasma energy is 2.77 eV (2.7 along a, 2.5 along b and 3.0 along c). The plasmon is given for light polarised along c, where the crystal conducts best. That polarisation's ε₁ first rises through zero at 0.92 eV, but with an ε₂ of 29 that is too damped to count as a plasmon. The lowest zero that is sharp, or has little loss, is the plasmon at 14.07 eV.", "Up to 8 eV, the mean ε₂ of the transitions between bands has a local peak of 16 at 2.7 eV. For light polarised along c, the ε₂ of the transitions between bands is already over 1 at 0.3 eV, the lowest energy that is looked at, so no onset is given. A clear window, in which it stays under 1 just above the plasmon, is looked for only where the plasmon lies under 5 eV.", "At 633 nm, by axis, ε is 7.9 + 8.7i along a, −0.81 + 7.7i along b and 3.4 + 11i along c. Depending on the polarisation, it reflects 34% along a, 40% along b and 40% along c, a contrast of 6 points.", "Between 0.5 and 5 eV, a small sphere of it in water absorbs with its most prominent peak at 1.88 eV, where its cross-section for each volume is 16 μm² per μm³ and ε is −1.9 + 8.4i for the polarisation that absorbs most. By 5 eV that cross-section has risen further, to 67. The sphere's plasmon needs ε₁ near −3.5 and a small ε₂.", "From 3.54 eV to 4.70 eV, ε₁ is negative for one polarisation and positive for another, and that is the widest of several such stretches. But to count as hyperbolic it has to be larger in size than ε₂ in both, and no such range is 0.05 eV wide. Within that stretch it comes nearest at 3.84 eV, where ε is −6.0 + 16i along a, 3.8 + 10i along b and −3.9 + 15i along c."]}, "run_times": {"this_property": ["r²SCAN single point with independent-particle optics (12 atoms, 243 k-points, 107 empty bands, k·p interpolation between the k-points): 30 min on 4 vCPUs (AMD EPYC)."]}}